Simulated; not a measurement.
{"formula": "GdVO4", "space_group": "I4_1/a", "property": "a calculation that gave no result", "of": {"calculation": "a core-hole calculation", "settings": {"element": "Gd", "functional": "hse06"}}, "method": {"name": "a core-hole calculation in HSE06, for the crystal as relaxed in r²SCAN", "program": "dft"}, "notes": ["The remaining notes are on the crystal's structure and ground state.", "In a wide-gap oxide of Ti, V, Nb, Ta, Mo or W, the gap in r²SCAN is typically 0 to 15% below the measured edge of absorption, by our tests.", "r²SCAN can choose the wrong magnetic order, or give one to a crystal that really has none."], "structure": {"origin_choice": 2, "cell": {"a": 5.071, "c": 11.372}, "sites": [["Gd", "4a", 0, 0.25, 0.125], ["V", "4b", 0, 0.25, 0.625], ["O", "16f", 0.1408, 0.0016, 0.2952]], "relaxed_in": "r²SCAN", "starting_structure": "a guess, made by putting other elements into a known structure and scaling its cell"}, "ground_state": {"method": "r²SCAN", "program": "dft", "energy_above_hull_meV_per_atom": 22, "magnetic_order": "antiferromagnetic"}, "notes_on_the_results": {"notes": ["The electrons did not reach self-consistency.", "The remaining notes are on the crystal's structure and ground state.", "The crystal's relaxation began in space group C2/c with 12 atoms in the primitive cell, and ended within 0.03 Å of the higher symmetry of space group I4_1/a.", "The crystal lies 22 meV per atom above another structure of this formula, a measured one (COD 1527824) in space group I4_1/amd."]}, "run_times": {"this_calculation": ["HSE06 single point (12 atoms, 72 k-points, spin-polarised): 47 s on 16 vCPUs (AMD EPYC).", "PBEsol+U DFPT permittivity and Born charges with their ground state (12 atoms, 75 k-points, 144-point k-mesh for the field's response in a reduced basis, spin-polarised): 85 s on 16 vCPUs (AMD EPYC).", "pydefect, image-charge correction: 1 s on 4 vCPUs (AMD EPYC).", "HSE06 ΔSCF core-level binding energy from a ground state and a core-hole run, with its SCF unconverged (96 atoms, 9 k-points, spin-polarised): 24 min on 32 vCPUs (AMD EPYC).", "Together these used 14 vCPU-hours."]}}